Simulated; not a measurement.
{"formula": "Sr4GeAs4", "space_group": "P-43n", "property": "effective masses", "method": {"name": "r²SCAN+rVV10 without spin–orbit coupling or phonons, as the bare bands' conductivity masses, averaged over each edge's carriers at 300 K", "program": "The DFT code and BoltzTraP2 26.3.1", "known_error": "In our tests against HSE06 with spin–orbit coupling, r²SCAN's mean masses were 8% off for the electrons of 12 semiconductors and 13% off for the holes of nine, which were mostly too light."}, "notes": ["The distance to the next band is the least at one k-point, among the states within 0.1 eV of the edge.", "Spin–orbit coupling splits a degenerate valence top, and in our tests on nine cubic crystals made the holes' density-of-states mass 1.8 times lighter."], "caution": "The crystal's structure or ground state is in some doubt; see the notes after the results.", "structure": {"cell": {"a": 12.785}, "sites": [["Sr", "8e", 0.1436, 0.1436, 0.1436], ["Sr", "24i", 0.0977, 0.3566, 0.8686], ["Ge", "2a", 0, 0, 0], ["Ge", "6c", 0.25, 0.5, 0], ["As", "8e", 0.3896, 0.3896, 0.3896], ["As", "24i", 0.1084, 0.3541, 0.6196]], "relaxed_in": "r²SCAN+rVV10", "starting_structure": "a calculated one from the Materials Project"}, "values": {"electron_mass_mₑ": 1.1, "electron_density_of_states_mass_mₑ": 1.7, "effective_density_of_conduction_states_at_300_K_per_cm3": 5.8e+19, "conduction_bottom_at": "Γ", "distance_to_the_next_conduction_band_eV": 0.0, "hole_mass_mₑ": 0.88, "hole_density_of_states_mass_mₑ": 1.7, "effective_density_of_valence_states_at_300_K_per_cm3": 5.5e+19, "valence_top_at": "Γ", "distance_to_the_next_valence_band_eV": 0.0}, "ground_state": {"method": "r²SCAN+rVV10", "program": "dft", "energy_above_hull_meV_per_atom": 0, "magnetic_order": "none"}, "notes_on_the_results": {"notes": ["Two bands meet at the conduction bottom, to within 5 meV.", "Three bands meet at the valence top, to within 5 meV.", "The remaining notes are on the crystal's structure and ground state.", "At its size, the gap in r²SCAN+rVV10 is typically 20 to 40% too narrow, by our tests, and can be under half the real one."]}, "run_times": {"this_property": ["r²SCAN+rVV10 single point with band energies, 6 runs (72 atoms, 4 k-points): from 32 s (bands at 6 k-points) to 37 min (bands at 320 k-points) on 16 vCPUs (AMD EPYC), summing to 84 min.", "BoltzTraP2, band interpolation and Boltzmann transport (72 atoms, 22 bands, 117 irreducible k-points): 4 s on 4 vCPUs (AMD EPYC).", "Together these used 22 vCPU-hours."]}}